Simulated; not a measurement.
{"formula": "CrB4", "space_group": "Pnnm", "property": "electron–phonon coupling and superconductivity", "method": {"name": "Harmonic phonons and their coupling to the electrons by linear response in r²SCAN, without spin–orbit coupling, and then the isotropic Eliashberg equations, with an assumed μ* of 0.13, the conventional value (arXiv:cond-mat/9604124), which we take at the phonons' root mean square energy", "program": "dft", "known_error": "In our tests on 39 superconductors it gave 0.3 to 5.5 times the measured transition temperature, and typically 1.3 times, on 20 its λ was typically 1.5 times the value inferred from experiment, and a few metals that hardly superconduct, or don't, got transitions of up to 12 K."}, "notes": ["The mesh of phonons stands for a supercell 11 Å wide. The electrons' smearing of 0.4 eV, with which the phonons were calculated, can hide a weak charge-density wave. For the sums over the Fermi surface, the phonons and their coupling were interpolated onto a much denser mesh.", "A transition temperature of zero means that none was found down to 0.1 K."], "structure": {"cell": {"a": 4.705, "b": 5.445, "c": 2.846}, "sites": [["Cr", "2a", 0, 0, 0], ["B", "4g", 0.1632, 0.3684, 0], ["B", "4g", 0.2257, 0.6804, 0]], "relaxed_in": "r²SCAN", "starting_structure": "a calculated one from the Materials Project"}, "values": {"electron_phonon_coupling_lambda": 0.1, "lambda_by_the_element_that_moves": {"Cr": 0.03, "B": 0.07}, "three_lowest_branches_share_of_lambda_percent": 16, "most_strongly_coupled_share_of_the_zone_that_gives_half_of_lambda_percent": 14, "superconducting_temperature_K": 0.0, "superconducting_temperature_at_other_mu_star_K": {"0.10": 0, "0.16": 0}, "superconducting_temperature_anisotropic_K": 0.0, "sommerfeld_coefficient_with_phonon_enhancement_mJ_per_K2_per_mol_of_formula_units": 0.92, "states_of_both_spins_at_fermi_level_per_eV_per_atom": 0.07, "plasma_energy_eV": 2.2, "root_mean_square_fermi_speed_1e6_m_per_s": 0.43, "coupling_weighted_logarithmic_mean_phonon_energy_meV": 55, "coupling_weighted_root_mean_square_phonon_energy_meV": 65, "lambda_times_mean_square_phonon_energy_meV2": 420, "phonon_energy_below_which_half_of_lambda_lies_meV": 56, "highest_phonon_energy_meV": 120}, "ground_state": {"method": "r²SCAN", "program": "dft", "energy_above_hull_meV_per_atom": 0, "magnetic_order": "none"}, "notes_on_the_results": {"notes": ["With an eighth of the points on the mesh for the Fermi surface, λ comes out 8% higher. That is usually mostly the coarser mesh's own error, and no error bar. The full mesh's density of states is within 3% of the converged one. The phonons' own mesh wasn't refined. At q = (0.5, 0, 0), q = (0.5, 0, 0.5), q = (0.5, 0.5, 0) and q = (0.5, 0.5, 0.5) in the reciprocal axes of the cell that is given, where a distortion would double the primitive cell, the phonons are merely interpolated, so an instability there could be missed."]}, "run_times": {"this_property": ["r²SCAN single point, 2 runs (10 atoms): 6 s (144 k-points) and 15 s (1,232 k-points) on 4 vCPUs (AMD EPYC).", "r²SCAN relaxation (10 atoms, 540 k-points, 5 steps): 6 s on 16 vCPUs (AMD EPYC).", "r²SCAN DFPT electron–phonon coupling with its ground state, Boltzmann resistivity and Eliashberg equations (10 atoms, 648 k-points, 24-point q-mesh, 12,288-point fine k- and q-mesh): 69 min on 60 vCPUs (Intel Xeon).", "Together these used 69 vCPU-hours."]}}